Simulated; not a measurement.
{"formula": "Sc8HfZr2", "space_group": "C2/m", "property": "orbital make-up of the electronic states", "method": {"name": "r²SCAN, with Löwdin's projections of the states", "program": "our DFT code", "known_error": "In our tests on 61 crystals, our DFT code and VASP agreed within 0.05 eV on a centre and 1 point on a share nine times in ten, but another choice of orbitals often changes a share by 10 to 60% of itself, and typically moves a centre by 0.1 eV, or by 0.3 for an early metal's d and 0.7 for a metal's p."}, "notes": ["Our DFT code projects the states on free atoms' orbitals, made orthogonal by Löwdin's method, and our own script averages over energy, so counts and shares are approximate.", "A shell's centre is the mean energy of the middle 80% of its filled states, over all its element's atoms, and its marks are the means around their 10% and 90% points. Its count includes its share of the bonds, so a formally empty shell has one too.", "Energies are from the Fermi level, and states are counted down to −17 eV. A shell may have gaps between its marks, so its centre is a mean and needn't be a level. Weight in a distant band can pull a mark far out, and the centre too.", "Densities of states are of both spins, and are converged to about 5%, except beside narrow peaks and in dips. Those at the Fermi level are averaged over about 0.1 eV, so beside a steep edge they take in its tail.", "The rest of the states lies in shells that aren't named, such as most elements' outer s, or in no orbital, as between the atoms. Most metals' empty p shells aren't projected on, so their neighbours' counts and shares take in part of that weight.", "The d shell of Sc is wide enough to take in part of the neighbours' states, so its weight in the filled states and at the Fermi level can be too high.", "These states are calculated without spin–orbit coupling, which would split Hf 5d."], "caution": "The crystal's structure or ground state is in some doubt; see the notes after the results.", "values": {"filled_shells": {"Sc 3d": {"electrons_per_atom": 1.8, "centre_eV": -0.93, "lower_mark_eV": -2.1, "upper_mark_eV": -0.2}, "Hf 5d": {"electrons_per_atom": 3.2, "centre_eV": -1.12, "lower_mark_eV": -2.2, "upper_mark_eV": -0.3}, "Zr 4d": {"electrons_per_atom": 3.3, "centre_eV": -1.05, "lower_mark_eV": -2.3, "upper_mark_eV": -0.2}}, "states_at_the_fermi_level_per_eV_per_atom": 1.32, "mean_states_per_eV_per_atom_in_ranges_from_the_fermi_level": {"−1.5 to 0 eV": 1.25, "−0.3 to 0 eV": 1.43, "0 to 0.3 eV": 1.22, "0 to 1.5 eV": 1.47}, "shares_at_the_fermi_level_percent": {"Sc 3d": 60, "Zr 4d": 16, "Hf 5d": 6, "the rest": 18}, "states_at_the_fermi_level_per_eV_per_atom_of_its_element": {"Sc 3d": 1.09, "Hf 5d": 0.87, "Zr 4d": 1.17}}, "structure": {"cell": {"a": 16.64, "b": 4.592, "c": 7.253, "beta": 104.92}, "sites": [["Sc", "4i", 0.0873, 0, 0.4495], ["Sc", "4i", 0.1758, 0, 0.9051], ["Sc", "4i", 0.2748, 0, 0.3643], ["Sc", "4i", 0.3692, 0, 0.8247], ["Hf", "2a", 0, 0, 0], ["Zr", "4i", 0.4568, 0, 0.2671]], "relaxed_in": "r²SCAN", "starting_structure": "a calculated one from the Alexandria database"}, "ground_state": {"method": "r²SCAN", "program": "our DFT code", "energy_above_hull_meV_per_atom": 79, "magnetic_order": "antiferromagnetic"}, "notes_on_the_results": {"notes": ["Within 1.5 eV of the Fermi level the density of states, per eV and atom and averaged over about 0.1 eV, is highest (1.73) at +0.70 eV. Within 1.5 eV of the Fermi level it is lowest (0.79) at the lower end of that range.", "The remaining notes are on the crystal's structure and ground state.", "DFT often gives a metal weak moments that the real one lacks, so this one's may not be real."]}, "run_times": {"this_property": ["Our DFT code, r²SCAN single point with density of states, 2 runs (22 atoms, 8×8×8 k-mesh, 15×15×15 k-mesh for the density of states, spin-polarised): 19 to 23 min each on 16 vCPUs (AMD EPYC)."]}}